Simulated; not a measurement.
{"formula": "SrPdAuAl2", "space_group": "P4/nmm", "property": "relaxed structure and formation energy", "method": {"name": "r²SCAN", "program": "dft", "known_error": "On alloys and other crystals with few anions or none in our tests, it missed measured formation enthalpies by 0.05 eV per atom and volumes by 1.5% on average. Its competing phases and elements may have used any of our builds. Put on one zero, their energies agreed within 0.13 meV per atom in nine of ten, but about one magnetic run in fifty ended in another state."}, "notes": ["A learned potential took the relaxation's first steps, and DFT finished it. No distortion of lower symmetry was looked for, except any that an order of spins or orbitals brings, so the crystal may be unstable against one.", "The values with spin–orbit coupling rest on a further run, with no atom moved. All the others leave it out.", "The hull is built from a list of measured and predicted phases of these elements, in the same method. Most of those were relaxed by a learned potential and then loosely by DFT, which in a few left the potential's cell as it was.", "In our tests the cohesive energies of 22 transition metals missed by 0.4 eV per atom on average, and a compound carries its elements' errors in proportion.", "The states at the Fermi level are averaged over about 0.1 eV.", "A label such as Al1 counts that element's sites, in the structure's order.", "Our list of phases has no other structure of this formula, so none was compared."], "structure": {"origin_choice": 2, "cell": {"a": 4.518, "c": 10.171}, "sites": [["Sr", "2c", 0.25, 0.25, 0.2479], ["Pd", "2c", 0.25, 0.25, 0.6208], ["Au", "2a", 0.75, 0.25, 0], ["Al", "2b", 0.75, 0.25, 0.5], ["Al", "2c", 0.25, 0.25, 0.8697]], "relaxed_in": "r²SCAN", "before_relaxation": {"source": "a calculated one from the Open Quantum Materials Database", "space_group": "P4/nmm", "origin_choice": 2, "cell": {"a": 4.509, "c": 10.369}, "sites": [["Sr", "2c", 0.25, 0.25, 0.25], ["Pd", "2c", 0.25, 0.25, 0.6225], ["Au", "2a", 0.75, 0.25, 0], ["Al", "2b", 0.75, 0.25, 0.5], ["Al", "2c", 0.25, 0.25, 0.8689]]}}, "values": {"formation_energy_eV_per_atom": -0.702, "energy_above_hull_meV_per_atom": 78, "cohesive_energy_eV_per_atom": 4.0, "band_gap_eV": 0.0, "states_at_fermi_level_per_eV_per_atom": 0.52, "unenhanced_sommerfeld_coefficient_mJ_per_K2_per_mol_of_atoms": 1.22, "density_g_per_cm3": 7.12, "volume_Å3_per_atom": 20.77, "magnetic_order": "none", "formation_energy_with_spin_orbit_eV_per_atom": -0.71, "band_gap_with_spin_orbit_eV": 0.0, "states_at_fermi_level_with_spin_orbit_per_eV_per_atom": 0.53, "dimensions_of_bonding": 3, "is_polar": false, "nearest_neighbours_Å": {"Pd–Al": 2.53, "Au–Al": 2.62, "Sr–Au": 3.39}, "neighbours": {"Sr": "4 Au at 3.39 Å, 8 Al (4 at 3.41 and 4 at 3.42 Å) and 4 Pd at 3.46 Å", "Pd": "5 Al (1 at 2.53 and 4 at 2.57 Å) and 4 Sr at 3.46 Å", "Au": "4 Al at 2.62 Å, 4 Au at 3.19 Å and 4 Sr at 3.39 Å [distorted cuboctahedron]", "Al1": "4 Pd at 2.57 Å, 4 Al at 3.19 Å and 4 Sr at 3.42 Å", "Al2": "1 Pd at 2.53 Å, 4 Au at 2.62 Å and 4 Sr at 3.41 Å"}, "lowest_mixture_of_other_formulas": [{"formula": "SrAuAl", "space_group": "P2_13", "share_of_atoms": 0.6, "formation_energy_eV_per_atom": -0.682, "structure_is_from": "Alexandria"}, {"formula": "PdAl", "space_group": "P2_13", "share_of_atoms": 0.4, "formation_energy_eV_per_atom": -0.926, "structure_is_from": "the Materials Project"}], "energy_above_that_mixture_meV_per_atom": 78}, "notes_on_the_results": {"notes": ["The formation energy is relative to fcc Sr (ferromagnetic in r²SCAN, unlike the real metal; the moments lower that metal by about 8 meV per Sr atom), fcc Pd (ferromagnetic in r²SCAN, unlike the real metal; the moments lower that metal by about 10 meV per Pd atom), fcc Au and fcc Al.", "No lower state came from starting with parallel spins."]}, "run_times": {"relaxation_and_ground_state": ["The learned potential PET-MAD, first guess at the structure, which DFT may not use (10 atoms): 12 s on 4 vCPUs (AMD EPYC).", "r²SCAN single point, 5 runs (10 atoms): from 6 s (192 k-points, light settings) to 17 s (192 k-points, spin-polarised, light settings) on 4 vCPUs (AMD EPYC), summing to 52 s.", "r²SCAN relaxation (10 atoms, 192 k-points, 5 steps): 8 s on 16 vCPUs (AMD EPYC).", "r²SCAN single point with band energies (10 atoms, 216 k-points, bands at 121 k-points): 7 s on 16 vCPUs (AMD EPYC).", "r²SCAN single point with density of states (10 atoms, 147 k-points, 1,176-point k-mesh for the density of states): 14 s on 16 vCPUs (Intel Xeon).", "r²SCAN+SOC single point with density of states (10 atoms, 147 k-points, 1,176-point k-mesh for the density of states): 20 s on 16 vCPUs (AMD EPYC).", "Together these used 17 vCPU-minutes."]}}